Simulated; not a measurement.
{"material": "amorphous Si₅₁B₂₅Zn₂₄ oxide", "family": "silicate glasses and oxynitrides", "design": {"base": "Si", "second": "B", "second_percent": 25, "third": "Zn", "third_percent": 24, "fourth": null, "fourth_percent": 0, "nitrogen": 0}, "nominal_atomic_percent": {"B": 9.49, "O": 62.05, "Si": 19.35, "Zn": 9.11}, "method": "One cell of this glass, which learned potentials quenched from the melt and DFT then relaxed. One cell's values scatter about the glass's. Springs kept the hot anions from pairing. So fast a quench leaves more disorder than a real glass has, and the composition may really crystallise or unmix. VASP then calculated the cells in r²SCAN+rVV10 at one k-point, without spin. A cell counts as relaxed if no force is over 0.15 eV/Å. A learned potential proposes how the ions follow a strain or a field, and directions in which it slides are pinned. That can leave one cell's modulus a fifth too high. The moduli are Voigt's averages, an upper bound. Neighbours are counted within 1.32 times the cation's usual distance to its three nearest anions, and their means are over the cations. The mean bond length averages each kind of bond's median. The formation energy is from the elements' crystals and molecules, whose runs had their own cutoff and k-meshes, with no correction. The electrons' responses are plain r²SCAN's. The spectrum is of independent electrons on a finer mesh, with the empty bands raised by HSE06's shift. Tauc's line is fitted where α is 30,000 to 200,000 per cm, and no gap is given where it ends well below the cells' lowest transitions. The index is at 633 nm, from ε∞ in a finite field, with that spectrum's dispersion.", "check_against_measurements": {"summary": "Against measurements on dense films and bulk glasses of oxides and oxynitrides, this method's mean error, and its root-mean-square error in a change, were: density 1% low and 5% (45 cases); Young's modulus 18% low and 21% (29 cases); index 1% high and 3% (34 cases); dielectric constant κ 3% low and 37% (76 cases); Tauc gap 13% low and 23% (31 cases, and 1 with no value). Over amorphous materials of all sorts, they were 1% high and 2% for 50 bond lengths, and 1% high and 13% for 53 coordination numbers. No formation energy or thermal conductivity was compared.", "properties": {"density": {"bar": "met", "least_change_taken_as_resolved": "12%"}, "Young's modulus": {"bar": "missed, with an error in a change of 21% (23% among films), against a bar of 11% and 64% for predicting no change", "least_change_taken_as_resolved": "26%"}, "refractive index": {"bar": "missed, with an error in a change of 4.1% among films, against a bar of 3.5% and 19% for predicting no change", "least_change_taken_as_resolved": "7%"}, "dielectric constant κ": {"bar": "missed, with an error in a change of 37% (45% among films), against a bar of 15% and 90% for predicting no change", "least_change_taken_as_resolved": "57%"}, "Tauc gap": {"bar": "missed, with an error in a change of 23%, against a bar of 9% and 39% for predicting no change", "least_change_taken_as_resolved": "26%"}, "mean bond length": {"bar": "missed, with an error in a change of 2.7% among films, against a bar of 2% and 22% for predicting no change", "least_change_taken_as_resolved": "4%"}, "mean coordination number": {"bar": "missed, with an error in a change of 13% (15% among films), against a bar of 10% and 69% for predicting no change", "least_change_taken_as_resolved": "17%"}}}, "atoms_in_the_cell": {"B": 10, "O": 62, "Si": 19, "Zn": 9}, "density_g_per_cm3": 2.652, "youngs_modulus_gpa": 38.804, "mean_coordination": 3.711, "mean_bond_length_angstrom": 1.659, "formation_energy_ev_per_atom": -2.567, "bulk_modulus_gpa": 22.718, "shear_modulus_gpa": 15.964, "failures": [], "structure_from_the_learned_potential": {"cubic_cell_side_angstrom": 11.233, "positions_angstrom": {"B": [[6.54, 10.499, 1.767], [6.863, 6.269, 5.302], [8.711, 0.881, 1.445], [8.547, 4.576, 9.572], [3.726, 4.818, 2.922], [2.382, 8.242, 10.253], [5.463, 2.598, 10.507], [2.829, 0.624, 2.27], [2.404, 3.894, 4.856], [9.959, 0.648, 7.922]], "O": [[4.885, 4.496, 2.339], [0.523, 3.473, 7.159], [6.38, 10.575, 3.207], [2.617, 5.134, 10.284], [2.971, 8.052, 0.19], [6.074, 3.202, 0.384], [7.572, 0.069, 1.317], [10.273, 8.889, 5.997], [2.45, 2.723, 5.634], [5.836, 9.691, 1.032], [1.227, 4.626, 4.877], [4.493, 9.018, 4.336], [2.983, 0.818, 0.935], [5.541, 9.319, 6.712], [9.063, 1.491, 0.32], [0.28, 10.861, 4.638], [9.929, 9.542, 11.056], [9.839, 4.733, 5.824], [7.382, 6.04, 4.082], [3.352, 7.813, 6.42], [9.406, 4.426, 3.106], [6.142, 7.616, 9.533], [7.344, 5.112, 1.682], [3.007, 8.068, 9.029], [0.884, 7.771, 7.441], [4.897, 0.178, 5.305], [0.84, 1.815, 10.799], [3.858, 0.035, 2.951], [1.034, 8.649, 10.178], [10.884, 2.52, 4.83], [4.387, 0.147, 7.948], [3.01, 3.898, 7.943], [8.9, 11.017, 5.432], [2.819, 5.678, 2.374], [9.086, 1.545, 7.38], [5.341, 5.805, 0.142], [9.857, 0.283, 9.235], [2.259, 10.01, 7.416], [7.736, 10.217, 9.791], [9.358, 4.089, 10.498], [9.057, 6.994, 2.347], [7.476, 5.843, 6.442], [0.834, 10.611, 0.75], [9.741, 6.701, 7.451], [2.047, 1.363, 7.76], [1.657, 0.977, 2.874], [8.793, 4.38, 8.211], [7.428, 5.313, 9.908], [0.121, 8.094, 1.427], [6.839, 0.424, 6.97], [7.776, 2.107, 5.014], [11.219, 7.275, 3.861], [9.819, 9.479, 2.971], [6.05, 1.599, 9.867], [9.862, 8.974, 8.534], [9.383, 0.92, 2.655], [4.235, 3.052, 10.09], [10.856, 11.228, 7.127], [3.475, 4.189, 4.131], [4.952, 5.302, 8.876], [2.452, 11.114, 9.847], [5.662, 6.937, 5.44]], "Si": [[2.026, 2.874, 7.271], [10.449, 10.46, 5.753], [3.675, 4.396, 9.368], [6.011, 6.079, 9.828], [11.148, 3.85, 5.69], [4.777, 8.23, 5.758], [8.362, 5.594, 2.838], [2.368, 8.388, 7.586], [1.742, 0.579, 11.144], [9.313, 9.987, 9.637], [5.949, 4.628, 1.118], [10.532, 8.069, 7.378], [10.317, 7.94, 2.711], [5.412, 10.943, 6.785], [8.079, 1.093, 6.171], [4.86, 10.543, 3.941], [8.924, 5.401, 6.996], [0.218, 9.155, 0.226], [2.804, 0.032, 8.284]], "Zn": [[8.378, 10.606, 3.58], [1.19, 1.336, 4.687], [9.125, 2.738, 3.826], [1.331, 6.226, 3.343], [3.258, 6.226, 0.434], [7.651, 0.913, 10.325], [10.474, 2.695, 10.776], [11.18, 11.039, 2.645], [6.324, 9.077, 10.582]]}}, "structure_relaxed_by_dft": {"cubic_cell_side_angstrom": 11.164, "positions_angstrom": {"B": [[6.441, 10.551, 1.731], [6.841, 6.203, 5.259], [8.635, 0.933, 1.4], [8.506, 4.603, 9.583], [3.656, 4.788, 2.903], [2.411, 8.21, 10.174], [5.439, 2.61, 10.355], [2.796, 0.685, 2.258], [2.356, 3.847, 4.845], [9.956, 0.612, 7.885]], "O": [[4.805, 4.457, 2.304], [0.478, 3.377, 7.147], [6.337, 10.584, 3.186], [2.605, 5.135, 10.268], [3.04, 8.082, 0.174], [6.013, 3.203, 0.331], [7.44, 0.211, 1.252], [10.17, 8.802, 5.96], [2.426, 2.681, 5.623], [5.7, 9.757, 1.016], [1.161, 4.562, 4.876], [4.456, 8.992, 4.275], [2.981, 0.83, 0.919], [5.55, 9.206, 6.639], [9.052, 1.516, 0.281], [0.344, 10.716, 4.589], [9.854, 9.424, 11.012], [9.685, 4.58, 5.804], [7.475, 6.008, 4.088], [3.33, 7.72, 6.321], [9.437, 4.383, 3.039], [6.05, 7.634, 9.45], [7.288, 5.021, 1.722], [3.01, 8.012, 8.938], [0.873, 7.687, 7.374], [4.884, 0.187, 5.329], [0.874, 1.84, 10.677], [3.808, 0.132, 2.995], [1.042, 8.559, 10.122], [10.803, 2.414, 4.806], [4.422, 0.054, 7.973], [2.939, 3.938, 7.896], [8.898, 10.968, 5.389], [2.744, 5.666, 2.381], [9.096, 1.534, 7.352], [5.32, 5.827, 0.171], [9.829, 0.221, 9.189], [2.267, 9.932, 7.319], [7.666, 10.148, 9.744], [9.345, 4.167, 10.514], [9.02, 6.934, 2.237], [7.361, 5.753, 6.439], [0.813, 10.569, 0.724], [9.677, 6.583, 7.377], [2.103, 1.34, 7.746], [1.609, 1.054, 2.828], [8.691, 4.309, 8.226], [7.413, 5.391, 9.892], [0.187, 8.065, 1.472], [6.87, 0.356, 6.961], [7.727, 2.106, 5.007], [11.068, 7.204, 3.888], [9.721, 9.426, 2.939], [6.098, 1.703, 9.647], [9.768, 8.849, 8.493], [9.293, 0.927, 2.623], [4.167, 3.004, 9.989], [10.853, 11.129, 7.081], [3.414, 4.147, 4.105], [4.936, 5.263, 8.847], [2.434, 10.981, 9.791], [5.637, 6.877, 5.297]], "Si": [[2.007, 2.842, 7.26], [10.426, 10.362, 5.71], [3.632, 4.387, 9.322], [5.969, 6.098, 9.782], [11.023, 3.741, 5.678], [4.754, 8.157, 5.666], [8.368, 5.543, 2.797], [2.358, 8.306, 7.493], [1.743, 0.583, 11.054], [9.236, 9.874, 9.593], [5.895, 4.602, 1.111], [10.445, 7.965, 7.326], [10.243, 7.893, 2.692], [5.434, 10.829, 6.779], [8.07, 1.09, 6.156], [4.822, 10.531, 3.936], [8.812, 5.295, 6.98], [0.229, 9.087, 0.233], [2.824, 11.147, 8.24]], "Zn": [[8.301, 10.55, 3.572], [1.224, 1.271, 4.685], [9.061, 2.71, 3.778], [1.231, 6.113, 3.382], [3.226, 6.246, 0.484], [7.646, 0.938, 10.187], [10.458, 2.754, 10.731], [11.101, 10.996, 2.617], [6.169, 9.087, 10.519]]}}, "run_times": ["melt and quench on the learned potential PET-MAD-S 1.6 (with VASP's single points, to correct its pressure), 6 runs (98 to 105 atoms): 4,717 to 7,916 s each on 4 vCPUs (AMD EPYC, Intel Xeon).", "r²SCAN+rVV10 relaxation in VASP, 6 runs (98 to 105 atoms): 676 to 3,741 s each on 16 vCPUs (AMD EPYC, Intel Xeon).", "r²SCAN response to a field in VASP, 4 runs (98 to 105 atoms): 1,430 to 1,856 s each on 16 vCPUs (AMD EPYC).", "r²SCAN+rVV10 force constants in VASP, 4 runs (98 to 105 atoms): 1,370 to 2,034 s each on 16 vCPUs (AMD EPYC).", "r²SCAN+rVV10 elastic constants in VASP, with no result: 2,344 s on 16 vCPUs (AMD EPYC).", "HSE06 levels in VASP, 4 runs (98 to 105 atoms): 167 to 319 s each on 16 vCPUs (AMD EPYC, Intel Xeon).", "r²SCAN optical spectrum in VASP, 4 runs (98 to 105 atoms): 524 to 994 s each on 16 vCPUs (AMD EPYC, Intel Xeon).", "r²SCAN+rVV10 elastic constants in VASP, 5 runs (98 to 105 atoms): 1,663 to 3,380 s each on 16 vCPUs (AMD EPYC, Intel Xeon).", "r²SCAN response to a field in VASP (again, by damped steps, as the Born charges had missed their sum rule) (98 atoms): 2,920 s on 16 vCPUs (Intel Xeon)."]}